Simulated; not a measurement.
{"material": "amorphous Ta₆₄Si₁₉Te₁₇ oxide", "family": "optical oxide films and glasses", "design": {"base": "Ta", "second": "Si", "second_percent": 19, "third": "Te", "third_percent": 17, "fourth": null, "fourth_percent": 0}, "nominal_atomic_percent": {"O": 69.88, "Si": 5.72, "Ta": 19.28, "Te": 5.12}, "method": "One cell of this glass, which learned potentials quenched from the melt and DFT then relaxed. One cell's values scatter about the glass's. Springs kept the hot anions from pairing. So fast a quench leaves more disorder than a real glass has, and the composition may really crystallise or unmix. VASP then calculated the cells in r²SCAN+rVV10 at one k-point, without spin. A cell counts as relaxed if no force is over 0.15 eV/Å. A learned potential proposes how the ions follow a strain or a field, and directions in which it slides are pinned. That can leave one cell's modulus a fifth too high. The moduli are Voigt's averages, an upper bound. Neighbours are counted within 1.32 times the cation's usual distance to its three nearest anions, and their means are over the cations. The mean bond length averages each kind of bond's median. The formation energy is from the elements' crystals and molecules, whose runs had their own cutoff and k-meshes, with no correction. The electrons' responses are plain r²SCAN's. The spectrum is of independent electrons on a finer mesh, with the empty bands raised by HSE06's shift. Tauc's line is fitted where α is 30,000 to 200,000 per cm, and no gap is given where it ends well below the cells' lowest transitions. The index is at 633 nm, from ε∞ in a finite field, with that spectrum's dispersion.", "check_against_measurements": {"summary": "Against measurements on dense films and bulk glasses of oxides and oxynitrides, this method's mean error, and its root-mean-square error in a change, were: density 1% low and 5% (45 cases); Young's modulus 18% low and 21% (29 cases); index 1% high and 3% (34 cases); dielectric constant κ 3% low and 37% (76 cases); Tauc gap 13% low and 23% (31 cases, and 1 with no value). Over amorphous materials of all sorts, they were 1% high and 2% for 50 bond lengths, and 1% high and 13% for 53 coordination numbers. No formation energy or thermal conductivity was compared.", "properties": {"density": {"bar": "met", "least_change_taken_as_resolved": "12%"}, "Young's modulus": {"bar": "missed, with an error in a change of 21% (23% among films), against a bar of 11% and 64% for predicting no change", "least_change_taken_as_resolved": "26%"}, "refractive index": {"bar": "missed, with an error in a change of 4.1% among films, against a bar of 3.5% and 19% for predicting no change", "least_change_taken_as_resolved": "7%"}, "dielectric constant κ": {"bar": "missed, with an error in a change of 37% (45% among films), against a bar of 15% and 90% for predicting no change", "least_change_taken_as_resolved": "57%"}, "Tauc gap": {"bar": "missed, with an error in a change of 23%, against a bar of 9% and 39% for predicting no change", "least_change_taken_as_resolved": "26%"}, "mean bond length": {"bar": "missed, with an error in a change of 2.7% among films, against a bar of 2% and 22% for predicting no change", "least_change_taken_as_resolved": "4%"}, "mean coordination number": {"bar": "missed, with an error in a change of 13% (15% among films), against a bar of 10% and 69% for predicting no change", "least_change_taken_as_resolved": "17%"}}}, "atoms_in_the_cell": {"O": 72, "Si": 6, "Ta": 20, "Te": 5}, "density_g_per_cm3": 6.284, "youngs_modulus_gpa": 82.018, "mean_coordination": 4.935, "mean_bond_length_angstrom": 1.894, "formation_energy_ev_per_atom": -2.716, "bulk_modulus_gpa": 61.339, "shear_modulus_gpa": 32.11, "failures": [], "structure_from_the_learned_potential": {"cubic_cell_side_angstrom": 11.376, "positions_angstrom": {"O": [[0.97, 8.038, 8.653], [3.512, 2.353, 10.508], [11.073, 1.228, 7.308], [5.82, 0.529, 5.761], [2.697, 3.397, 3.67], [9.504, 1.468, 4.915], [0.958, 10.652, 5.412], [3.104, 6.408, 0.869], [1.103, 10.016, 10.815], [0.074, 4.12, 7.976], [6.777, 2.251, 7.541], [2.531, 8.998, 1.503], [2.264, 8.228, 4.874], [3.188, 11.252, 0.216], [4.212, 3.58, 1.549], [1.252, 5.674, 3.918], [0.03, 2.893, 10.579], [9.488, 2.394, 0.839], [1.687, 2.153, 8.509], [3.996, 5.939, 4.781], [10.048, 0.694, 9.63], [5.474, 10.627, 2.332], [3.804, 9.281, 8.161], [10.405, 5.313, 0.883], [3.11, 10.612, 3.914], [5.68, 10.366, 10.813], [1.961, 4.468, 6.009], [8.306, 10.144, 5.387], [9.753, 7.92, 2.398], [8.739, 9.421, 9.677], [2.478, 4.524, 9.835], [0.45, 6.592, 6.427], [7.55, 1.79, 10.09], [7.654, 5.783, 0.011], [1.629, 3.932, 0.981], [9.545, 7.85, 7.763], [9.777, 7.227, 10.533], [7.408, 9.247, 2.824], [7.749, 8.262, 0.54], [4.722, 1.573, 3.539], [5.047, 8.209, 1.033], [1.622, 10.814, 8.087], [5.975, 6.345, 6.704], [4.857, 0.803, 8.774], [9.341, 5.449, 7.202], [11.34, 3.112, 2.782], [5.147, 6.985, 9.373], [10.515, 4.201, 5.115], [10.047, 10.408, 3.541], [5.153, 3.364, 5.762], [1.022, 1.98, 5.209], [3.182, 8.369, 10.495], [8.06, 0.94, 2.591], [6.043, 4.858, 3.409], [4.02, 3.264, 8.088], [7.569, 11.172, 8.04], [1.16, 11.101, 2.026], [6.576, 8.634, 7.252], [8.541, 7.589, 5.173], [6.978, 4.25, 9.04], [7.612, 5.129, 5.563], [8.253, 5.805, 2.434], [5.736, 1.447, 0.542], [8.317, 3.452, 3.682], [5.589, 9.597, 5.046], [5.039, 4.856, 10.935], [9.173, 2.966, 8.475], [7.14, 3.493, 1.46], [3.303, 1.074, 6.43], [7.679, 6.92, 8.919], [3.32, 6.802, 7.097], [7.946, 11.164, 0.276]], "Si": [[7.619, 2.789, 8.776], [3.477, 7.978, 0.624], [2.846, 3.069, 9.182], [7.445, 4.455, 2.723], [8.974, 7.89, 9.299], [1.89, 10.393, 0.8]], "Ta": [[0.984, 3.753, 4.552], [2.023, 9.321, 9.22], [4.9, 11.033, 4.043], [9.069, 6.789, 0.967], [2.154, 6.338, 5.427], [6.429, 5.691, 10.052], [4.625, 0.662, 10.655], [11.014, 2.446, 8.771], [6.873, 10.344, 6.44], [6.432, 9.507, 0.986], [3.241, 4.642, 0.239], [1.399, 0.677, 6.655], [7.998, 6.734, 6.762], [4.89, 1.896, 7.096], [8.863, 8.916, 3.789], [5.546, 5.054, 5.21], [8.453, 11.258, 9.751], [4.741, 7.747, 7.747], [11.103, 3.603, 0.97], [7.683, 1.766, 0.892]], "Te": [[11.06, 6.04, 8.023], [1.445, 9.634, 3.871], [9.93, 0.934, 3.181], [8.891, 3.396, 5.504], [3.303, 2.184, 2.429]]}}, "structure_relaxed_by_dft": {"cubic_cell_side_angstrom": 11.38, "positions_angstrom": {"O": [[0.927, 8.045, 8.667], [3.506, 2.342, 10.508], [11.052, 1.195, 7.309], [5.852, 0.559, 5.744], [2.674, 3.359, 3.638], [9.526, 1.474, 4.889], [0.971, 10.68, 5.375], [3.15, 6.42, 0.848], [1.09, 10.03, 10.82], [0.066, 4.084, 7.982], [6.78, 2.277, 7.54], [2.539, 8.992, 1.495], [2.238, 8.242, 4.915], [3.217, 11.22, 0.194], [4.207, 3.594, 1.555], [1.257, 5.683, 3.936], [0.041, 2.826, 10.602], [9.452, 2.419, 0.835], [1.683, 2.133, 8.495], [3.992, 5.965, 4.774], [10.019, 0.671, 9.642], [5.513, 10.648, 2.345], [3.792, 9.306, 8.16], [10.404, 5.308, 0.856], [3.123, 10.574, 3.878], [5.75, 10.401, 10.752], [1.99, 4.46, 6.014], [8.318, 10.155, 5.393], [9.783, 7.924, 2.414], [8.7, 9.409, 9.679], [2.458, 4.511, 9.825], [0.46, 6.56, 6.471], [7.512, 1.78, 10.104], [7.635, 5.833, 0.025], [1.625, 3.939, 0.97], [9.553, 7.835, 7.759], [9.784, 7.232, 10.538], [7.427, 9.25, 2.84], [7.79, 8.296, 0.575], [4.706, 1.588, 3.538], [5.072, 8.27, 0.983], [1.619, 10.821, 8.083], [5.983, 6.372, 6.712], [4.855, 0.812, 8.746], [9.376, 5.435, 7.219], [11.339, 3.12, 2.783], [5.168, 7.041, 9.4], [10.518, 4.198, 5.121], [10.055, 10.421, 3.54], [5.134, 3.376, 5.757], [1.019, 2.008, 5.241], [3.175, 8.386, 10.477], [8.056, 0.945, 2.619], [6.061, 4.903, 3.435], [4.019, 3.258, 8.081], [7.561, 11.196, 8.048], [1.181, 11.118, 2.023], [6.585, 8.658, 7.279], [8.521, 7.584, 5.185], [7.013, 4.262, 9.066], [7.612, 5.091, 5.624], [8.272, 5.81, 2.433], [5.715, 1.448, 0.555], [8.326, 3.47, 3.698], [5.557, 9.616, 5.091], [5.026, 4.817, 10.877], [9.179, 2.95, 8.509], [7.108, 3.5, 1.488], [3.316, 1.04, 6.404], [7.69, 6.905, 8.91], [3.334, 6.806, 7.116], [7.936, 11.162, 0.322]], "Si": [[7.617, 2.792, 8.793], [3.501, 7.995, 0.601], [2.841, 3.057, 9.176], [7.447, 4.47, 2.74], [8.982, 7.885, 9.297], [1.901, 10.391, 0.796]], "Ta": [[0.985, 3.775, 4.537], [1.996, 9.327, 9.219], [4.901, 11.054, 4.052], [9.089, 6.804, 0.979], [2.173, 6.333, 5.469], [6.424, 5.708, 10.06], [4.641, 0.649, 10.636], [11.011, 2.394, 8.786], [6.878, 10.363, 6.446], [6.48, 9.56, 0.983], [3.241, 4.643, 0.223], [1.399, 0.686, 6.644], [8.012, 6.718, 6.78], [4.897, 1.899, 7.078], [8.882, 8.915, 3.809], [5.542, 5.075, 5.23], [8.412, 11.248, 9.773], [4.756, 7.785, 7.758], [11.104, 3.597, 0.965], [7.658, 1.777, 0.915]], "Te": [[11.075, 5.985, 8.054], [1.452, 9.622, 3.874], [9.929, 0.922, 3.158], [8.912, 3.366, 5.505], [3.314, 2.176, 2.394]]}}, "run_times": ["melt and quench on the learned potential PET-MAD-S 1.6 (with VASP's single points, to correct its pressure), 6 runs (96 to 103 atoms): 4,398 to 14,898 s each on 4 vCPUs (AMD EPYC, Intel Xeon).", "r²SCAN+rVV10 relaxation in VASP, 6 runs (96 to 103 atoms): 703 to 2,202 s each on 16 vCPUs (AMD EPYC, Intel Xeon).", "r²SCAN response to a field in VASP, 4 runs (96 to 103 atoms): 2,339 to 4,453 s each on 16 vCPUs (AMD EPYC, Intel Xeon).", "r²SCAN+rVV10 force constants in VASP, 4 runs (96 to 103 atoms): 499 to 1,254 s each on 16 vCPUs (AMD EPYC, Intel Xeon).", "r²SCAN+rVV10 elastic constants in VASP, 6 runs (96 to 103 atoms): 797 to 2,314 s each on 16 vCPUs (AMD EPYC, Intel Xeon).", "HSE06 levels in VASP, 4 runs (96 to 103 atoms): 250 to 337 s each on 16 vCPUs (AMD EPYC, Intel Xeon).", "r²SCAN optical spectrum in VASP, 4 runs (96 to 103 atoms): 526 to 862 s each on 16 vCPUs (AMD EPYC, Intel Xeon)."]}